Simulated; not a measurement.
{"formula": "K2Zn5As4", "space_group": "Cmcm", "property": "electric field gradients and quadrupole couplings", "method": {"name": "r²SCAN", "program": "dft", "known_error": "In our tests on 74 crystals, 83 quadrupole couplings of various elements lay typically 10% from the measured ones, and within 25% four times in five, though small ones can be far off."}, "notes": ["The gradients are for atoms at rest. Vzz is the tensor's principal value of largest size. A coupling is the size of eQVzz/h, for the isotope's tabulated quadrupole moment Q (Stone, IAEA, INDC(NDS)-0833, 2021). A site's number counts its element's sites in the structure's order."], "structure": {"cell": {"a": 11.55, "b": 7.048, "c": 11.606}, "sites": [["K", "8e", 0.2146, 0, 0], ["Zn", "4c", 0, 0.0088, 0.25], ["Zn", "8f", 0, 0.3455, 0.6081], ["Zn", "8g", 0.1436, 0.3889, 0.25], ["As", "8f", 0, 0.2774, 0.0988], ["As", "8g", 0.158, 0.7592, 0.25]], "relaxed_in": "r²SCAN", "starting_structure": "a measured one from the Crystallography Open Database"}, "values": {"sites": {"K": {"Vzz_1e21_V_per_m2": 1.48, "asymmetry": 0.46, "isotope": "39K", "quadrupole_coupling_size_MHz": 2.16, "highest_NQR_line_MHz": 1.12}, "Zn1": {"Vzz_1e21_V_per_m2": 2.23, "asymmetry": 0.68, "isotope": "67Zn", "quadrupole_coupling_size_MHz": 6.58, "highest_NQR_line_MHz": 1.83}, "Zn2": {"Vzz_1e21_V_per_m2": -2.85, "asymmetry": 0.46, "isotope": "67Zn", "quadrupole_coupling_size_MHz": 8.4, "highest_NQR_line_MHz": 2.43}, "Zn3": {"Vzz_1e21_V_per_m2": -2.16, "asymmetry": 0.29, "isotope": "67Zn", "quadrupole_coupling_size_MHz": 6.37, "highest_NQR_line_MHz": 1.88}, "As1": {"Vzz_1e21_V_per_m2": -4.56, "asymmetry": 0.4, "Vzz_axis": "along a", "isotope": "75As", "quadrupole_coupling_size_MHz": 34.3, "highest_NQR_line_MHz": 17.6}, "As2": {"Vzz_1e21_V_per_m2": 4.26, "asymmetry": 0.67, "Vzz_axis": "at 28° to its shortest bond (to Zn)", "isotope": "75As", "quadrupole_coupling_size_MHz": 32.0, "highest_NQR_line_MHz": 17.2}}}, "ground_state": {"method": "r²SCAN", "program": "dft", "energy_above_hull_meV_per_atom": 2, "magnetic_order": "none"}, "notes_on_the_results": {"notes": ["By Löwdin's projections, As1's p orbital along the axis of Vzz holds 1.62 electrons, and the two across it 1.54 each on average; As2's p orbital along the axis of Vzz holds 1.53 electrons, and the two across it 1.59 each on average. These counts move charge from anions to cations, so they compare only between sites with like neighbours, and to about 0.03 electron. In our tests an imbalance of under 0.2 electron followed the gradient poorly.", "The remaining notes are on the crystal's structure and ground state.", "At its size, the gap in r²SCAN is typically 20 to 40% too narrow, by our tests, and can be under half the real one."]}, "run_times": {"this_property": ["r²SCAN single point with electric field gradients (22 atoms, 96 k-points): 11 s on 16 vCPUs (AMD EPYC).", "r²SCAN single point (22 atoms, 96 k-points): 19 s on 16 vCPUs (AMD EPYC).", "Together these used 8.0 vCPU-minutes."]}}